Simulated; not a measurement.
{"formula": "Pd8Au2In", "space_group": "C2/m", "property": "Mössbauer parameters", "of": {"nucleus": "197Au"}, "method": {"name": "r²SCAN", "program": "dft", "known_error": "Those of linear gold(I) were 11 to 38% too small, and those of square-planar gold(III) up to 1.9 mm/s off, most of all where the measured one is near zero."}, "notes": ["Spin–orbit coupling is left out, which can move the gradients at and beside Au and In. In our tests it moved some heavy elements' by next to nothing, and Bi's in Bi₂Se₃ by over half."], "values": {"sites": {"Au": {"isomer_shift_mm_per_s": null, "quadrupole_splitting_mm_per_s": 0.09, "Vzz_1e21_V_per_m2": 0.8, "asymmetry": 0.33, "Vzz_axis": "along b"}}}, "structure": {"cell": {"a": 14.271, "b": 3.979, "c": 6.352, "beta": 106.26}, "sites": [["Pd", "4i", 0.089, 0, 0.453], ["Pd", "4i", 0.1811, 0, 0.9087], ["Pd", "4i", 0.3648, 0, 0.8211], ["Pd", "4i", 0.4547, 0, 0.2741], ["Au", "4i", 0.2737, 0, 0.3613], ["In", "2a", 0, 0, 0]], "relaxed_in": "r²SCAN", "starting_structure": "a guess, made by putting other elements into another crystal's structure, and relaxing or resizing it with learned potentials"}, "ground_state": {"method": "r²SCAN", "program": "dft", "energy_above_hull_meV_per_atom": 0, "magnetic_order": "none"}, "notes_on_the_results": {"notes": ["The parameters are for atoms at rest. Velocities are for the γ ray of 77.3 keV. The splitting has the sign of eQVzz, for the ground level's tabulated quadrupole moment Q of +547 mb (Stone, IAEA, INDC(NDS)-0833, 2021).", "At Au the isomer shift comes out as +0.86 mm/s.", "At Au, a coarser mesh of k-points changes the quadrupole splitting by 0.01 mm/s.", "By Löwdin's projections in the DFT code, Au's d orbitals hold 9.72 electrons, and dxy + dx²−y² − (dxz + dyz)/2 − dz² is −0.01, with z along the axis of Vzz. These counts move charge from anions to cations, so they compare only between sites with like neighbours, and to about 0.03 electron. A positive imbalance makes Vzz more positive, but uneven p orbitals, which aren't counted, often outweigh it.", "The isomer shift is against a source in Pt, from the density at the nucleus by a straight line that is fitted to the measured shifts of 12 sites. It misses those by nearly a fifth of their range, so the shift isn't given as a value."]}, "run_times": {"this_property": ["r²SCAN single point with electric field gradients (11 atoms, 1,250 k-points): 68 s on 16 vCPUs (Intel Xeon).", "r²SCAN single point with electric field gradients on a coarser k-mesh as a check (11 atoms, 560 k-points): 97 s on 4 vCPUs (Intel Xeon).", "r²SCAN single point (11 atoms, 560 k-points): 23 s on 16 vCPUs (AMD EPYC).", "Together these used 31 vCPU-minutes."]}}